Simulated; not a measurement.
{"formula": "Cs8Bi2Te", "space_group": "Immm", "property": "orbital make-up of the electronic states", "method": {"name": "r²SCAN+rVV10, with Löwdin's projections of the states", "program": "our DFT code", "known_error": "In our tests on 61 crystals, our DFT code and VASP agreed within 0.05 eV on a centre and 1 point on a share nine times in ten, but another choice of orbitals often changes a share by 10 to 60% of itself, and typically moves a centre by 0.1 eV, or by 0.3 for an early metal's d and 0.7 for a metal's p."}, "notes": ["Our DFT code projects the states on free atoms' orbitals, made orthogonal by Löwdin's method, and our own script averages over energy, so counts and shares are approximate.", "A shell's centre is the mean energy of the middle 80% of its filled states, over all its element's atoms, and its marks are the means around their 10% and 90% points. Its count includes its share of the bonds, so a formally empty shell has one too.", "Energies are from the valence-band top, and states are counted down to −17 eV. A shell may have gaps between its marks, so its centre is a mean and needn't be a level. Weight in a distant band can pull a mark far out, and the centre too.", "The shares of the highest filled and the lowest empty state are means over any states that are degenerate with them. Those within 0.3 eV can differ, since a flatter band nearby can outweigh that state.", "The empty d shell of Cs isn't projected on, so the other atoms' shares take in part of that weight.", "These states are calculated without spin–orbit coupling, which would split Bi 6p, Cs 5p and Te 5p, and could mix or swap the make-up of the band edges.", "The remaining notes are on the crystal's structure and ground state.", "The ground state's two gaps alone don't show whether spin–orbit coupling has inverted the bands.", "Without spin–orbit coupling, the gap in r²SCAN+rVV10 of a compound of Pb, Bi or Po can be far wider than the real one, as it is in PbTe and Bi₂Te₃.", "With spin–orbit coupling a gap in r²SCAN+rVV10 is usually too narrow, unless the bands are inverted, so it needn't be nearer the real one than the gap without."], "caution": "Some of these results are doubtful; see the notes after them.", "values": {"filled_shells": {"Cs 5p": {"electrons_per_atom": 6.0, "centre_eV": -10.12, "lower_mark_eV": -10.8, "upper_mark_eV": -9.6}, "Bi 6s": {"electrons_per_atom": 1.8, "centre_eV": -8.86, "lower_mark_eV": -10.1, "upper_mark_eV": -8.7}, "Bi 6p": {"electrons_per_atom": 4.8, "centre_eV": -0.37, "lower_mark_eV": -0.7, "upper_mark_eV": -0.2}, "Te 5s": {"electrons_per_atom": 1.9, "centre_eV": -10.45, "lower_mark_eV": -11.1, "upper_mark_eV": -9.4}, "Te 5p": {"electrons_per_atom": 5.3, "centre_eV": -1.97, "lower_mark_eV": -2.1, "upper_mark_eV": -1.8}}, "shares_within_0.3_eV_of_the_valence_band_top_percent": {"Bi 6p": 85, "Te 5p": 1, "the rest": 14}, "shares_within_0.3_eV_of_the_conduction_band_bottom_percent": {"Bi 6p": 7, "Bi 6s": 7, "Te 5s": 4, "Te 5p": 1, "the rest": 80}, "shares_of_the_highest_filled_state_percent": {"Bi 6p": 91, "the rest": 9}, "shares_of_the_lowest_empty_state_percent": {"Bi 6s": 9, "Te 5s": 5, "Bi 6p": 3, "the rest": 83}}, "structure": {"cell": {"a": 6.407, "b": 9.148, "c": 19.274}, "sites": [["Cs", "4g", 0, 0.2711, 0], ["Cs", "4i", 0, 0, 0.1797], ["Cs", "8l", 0, 0.2353, 0.3493], ["Bi", "4j", 0.5, 0, 0.319], ["Te", "2b", 0, 0.5, 0.5]], "relaxed_in": "r²SCAN+rVV10", "starting_structure": "a calculated one from the Alexandria database"}, "ground_state": {"method": "r²SCAN+rVV10", "program": "our DFT code", "energy_above_hull_meV_per_atom": 5, "magnetic_order": "none"}, "notes_on_the_results": {"notes": ["The highest energy at which Cs 5p holds most of the states is −9.37 eV, and the next band begins 0.50 eV above that.", "The rest of the states lies in shells that aren't named, such as most elements' outer s, or in no orbital, as between the atoms. At the conduction-band bottom it is so large that the named shells are a poor description. Most metals' empty p shells aren't projected on, so their neighbours' counts and shares take in part of that weight."]}, "run_times": {"this_property": ["Our DFT code, r²SCAN+rVV10 single point with density of states (11 atoms, 5×5×5 k-mesh, 9×9×9 k-mesh for the density of states): 1.7 min on 16 vCPUs (Intel Xeon)."]}}